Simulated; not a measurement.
{"formula": "GaAlN2", "space_group": "P-4m2", "property": "point defect", "of": {"defect": "V on Ga's site"}, "method": {"name": "r²SCAN supercell at one k-point, searched from several starting structures in PBEsol, relaxed in VASP, given its energies by single points in our DFT code, corrected for its size, and set against HSE06's band edges", "program": "VASP 6.6.1 for the supercells' structures, with our DFT code for their energies, our DFT code for the band edges and the permittivity, and pydefect 0.10.1 for the correction", "known_error": "Twenty-nine levels of Ti to Cu, nearly all in tetrahedral semiconductors, were 0.2 eV from measured ones on average, but both in gaps of over 3.5 eV were 0.8 too high; formation energies were 0.5 eV off for Schottky and Frenkel pairs, nearly all in halides, and a like calculation of neutral oxygen vacancies was 0.8 eV off. All those tests but the oxygen vacancies' had VASP's energies for the supercells, and not our DFT code's. The cells weren't relaxed again in our DFT code, which would usually change the energies only slightly. A capture's relaxation and emission peak are more sensitive to that."}, "notes": ["Charges from +2 to −2 were calculated, in a supercell of 72 atoms whose images lie 9.9 Å apart. There, at one mean-value k-point, away from Γ, VASP relaxed 22 defect structures with PBEsol, and then, with r²SCAN, the best at each charge that the defect held. A relaxation stops, often at its first step in the second functional, once it is predicted to gain under 4 meV more in the first or 8 meV in the second, and that gain is counted. One that runs out of steps may have up to 50 meV left. The size correction (after Kumagai and Oba) uses a static permittivity of 8.8 to 8.9 by axis.", "Where V has a partly filled d or f shell, its levels are less sure, since r²SCAN misplaces such a shell.", "The remaining notes are on the crystal's structure and ground state.", "The gap in r²SCAN is typically 20 to 30% too narrow, by our tests."], "caution": "Some of these results are doubtful; see the notes after them.", "values": {"host_band_gap_eV": 4.17, "stable_charges": [2, 1, 0], "transition_levels": [{"charges": "+2/+1", "above_valence_band_eV": 1.61, "below_conduction_band_eV": 2.56}, {"charges": "+1/0", "above_valence_band_eV": 2.41, "below_conduction_band_eV": 1.75}], "formation_energy_with_fermi_level_at_valence_band_top_eV": {"+2": -2.44, "+1": -0.83, "0": 1.58, "-1": 6.06}, "formation_energy_with_fermi_level_in_mid_gap_eV": 1.26, "growth_for_these_energies": {"favours_the_defect": "most", "chemical_potentials_from_elements_at_0_K_eV": {"V": -1.68, "Ga": -0.28}, "in_equilibrium_with": ["the phases into which the crystal would decompose, in its place", "solid GaN from the Materials Project", "solid VN from the Materials Project"]}, "unpaired_electrons": {"+2": 0, "+1": 1, "0": 2}, "capture_of_a_carrier": {"charge_before": 0, "captures": "hole", "zero_phonon_line_eV": 2.41, "relaxation_energy_eV": 0.76, "mean_phonon_energy_meV": 80, "huang_rhys_factor": null, "classical_barrier_to_nonradiative_capture_eV": null, "emission_peak_if_radiative_eV": 1.65, "emission_width_at_300_K_eV": 0.61}}, "structure": {"cell": {"a": 3.139, "c": 4.423}, "sites": [["Ga", "1a", 0, 0, 0], ["Al", "1c", 0.5, 0.5, 0.5], ["N", "2g", 0, 0.5, 0.2609]], "relaxed_in": "r²SCAN", "starting_structure": "a calculated one from the Open Quantum Materials Database"}, "ground_state": {"method": "r²SCAN", "program": "our DFT code", "energy_above_hull_meV_per_atom": 16, "magnetic_order": "none"}, "notes_on_the_results": {"notes": ["Aligned by the mean electrostatic potential, HSE06's valence-band top lies 0.62 eV below r²SCAN's, and its conduction-band bottom 0.18 eV above r²SCAN's, whose gap is 3.37 eV with the supercell's settings. Unless it is said below, a deep level stays put while those edges move, so its depth changes by that edge's shift.", "The formation energies and levels are from single points in our DFT code with r²SCAN, at the same k-point, on the structures that VASP relaxed: the perfect cell's and the defect's at charges of +2, +1, 0, −1 and −2. The elements' energies are our DFT code's too, as the chemical potentials are. The structures, the spins, the orbitals that decide which states count and the relaxation that follows a capture are VASP's. So are r²SCAN's own gap and band edges above.", "No negative state was found to be stable in the gap (though the crossing (0/−1) lies only 0.31 eV inside the conduction band).", "At a charge of +2, it has 4 N at 1.84 Å, where Ga had 4 N at 1.95 Å. At a charge of +1, with one unpaired electron and 89% of the atoms' spin on one V, it has 4 N at 1.90 Å, where Ga had 4 N at 1.95 Å. At a charge of 0, with two unpaired electrons and 94% of the atoms' spin on one V, it has 4 N at 1.98 Å, where Ga had 4 N at 1.95 Å.", "These energies put the crystal 16 meV per atom above its competing phases of other formulas, which is within the functional's error, so it is taken as level with them, which narrows the chemical potentials' range or fixes them.", "At a charge of 0 the defect can capture a hole from the valence-band top, which frees 2.41 eV. The atoms then move, by 1.0 amu^½ Å in mass-weighted distance, and give 0.76 eV to phonons, so the emission peaks at 1.65 eV. Of that relaxation, 0.21 eV is the correction for the cell's size, mostly for the ions' polarisation beyond it. The motion and its forces are only those within the cell. By the forces that set off that motion, the phonons' mean energy is 80 meV. That makes the band 0.58 eV wide at half its height in the cold, and 0.61 eV at 300 K. The classical barrier to capture and the Huang–Rhys factor are too sensitive to the small forces that were left on the initial structure to be given. Any error in HSE06's gap passes into these energies. Stiff modes rule the phonons' mean energy, so a Huang–Rhys factor made from it would be a lower bound. This isn't the light of a transition within V's own d or f shells, which wasn't calculated. In our tests in GaN, this method's emission peaks were 0.15 to 0.9 eV too low.", "With the Fermi level at the valence-band top, the formation energy is 11.14 eV at a charge of −2. By these runs that charge is never stable, and in a larger cell the defect may not keep it.", "N₂ is taken as no richer than at 1000 K and 1 bar, and all else is at 0 K. With the Fermi level less than 1.22 eV above the valence-band top its energy is below zero, so it would form until it had pushed the Fermi level back.", "Only the nearest neighbours are listed, so longer bonds may be left out. HSE06 often makes so wide a gap too narrow, by a few tenths of an eV or, in the widest, by over 2 eV, so levels may lie further from one edge or both than is given, and one just inside the true gap may be missed. The edges' error also passes into the formation energies of charged states, and of those with a shallow or localised carrier.", "The remaining notes are on the crystal's structure and ground state.", "Another structure of this formula, one from the Materials Project in space group P3m1, lies 8 meV per atom below the crystal."]}, "run_times": {"this_property": ["Our DFT code, r²SCAN single point (4 atoms, 192 k-points): 4 s on 4 vCPUs (Intel Xeon).", "Our DFT code, HSE06 single point with band energies (4 atoms, 108 k-points, bands at 1 k-point): 6 s on 16 vCPUs (Intel Xeon).", "Our DFT code, r²SCAN single point with band energies (4 atoms, 567 k-points, bands at 4 k-points): 5 s on 4 vCPUs (Intel Xeon).", "Our DFT code, r²SCAN DFPT Γ-point phonons, permittivity and Born charges with their ground state (4 atoms, 192 k-points, further k-points of its own for the field's response): 11 s on 4 vCPUs (AMD EPYC).", "pydefect, finite-size charge corrections, 22 runs: 1 to 3 s each on 4 vCPUs (AMD EPYC), summing to 49 s.", "Our DFT code, r²SCAN single point, 6 runs (72 atoms, 1 k-point): from 48 s (charged cell) to 2.2 min (spin-polarised, charged cell) on 4 vCPUs (Intel Xeon), summing to 8.4 min.", "Its runs, timed or not, include those on the perfect crystal, and any on an element, but not those behind its hull of competing phases."]}}